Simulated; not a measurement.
{"formula": "BaCu", "space_group": "P6_3/mmc", "property": "one free layer's structure and bands, and the energy to peel it off the crystal", "method": {"name": "r²SCAN+rVV10", "program": "dft", "known_error": "In our tests its exfoliation energies lay within the wide scatter of measurements for three crystals and 35% under the one measurement for a fourth, and of gapless layers only graphene has been compared, whose work function it put 0.3 eV too low."}, "notes": ["The layer's values leave out spin–orbit coupling.", "The layer was relaxed with about 14 Å of vacuum between its images, keeping its symmetry, and wasn't tested for distortions or unstable vibrations. Its cell is converged to about 0.3% by its stress, with any steps made between relaxations in fixed cells.", "The space group and the ground state are the bulk crystal's, as are the sizes of the errors in the later notes, though their warnings about the method hold for the layer too."], "caution": "Some of these results are doubtful; see the notes after them.", "structure": {"free_layer": {"layer_group_in_its_standard_setting": "p6/mmm", "cell": {"a": 4.406, "b": 4.406, "gamma": 120.0}, "columns": ["element", "x", "y", "height_Å"], "atoms": [["Ba", 0.0, 0.0, -2.061], ["Ba", 0.0, 0.0, 2.061], ["Cu", 0.3333, 0.6667, 0.0], ["Cu", 0.6667, 0.3333, 0.0]], "relaxed_in": "r²SCAN+rVV10"}, "bulk_crystal": {"cell": {"a": 4.425, "c": 16.42}, "sites": [["Ba", "4f", "1/3", "2/3", 0.6247], ["Cu", "2b", 0, 0, 0.25], ["Cu", "2c", "1/3", "2/3", 0.25]], "relaxed_in": "r²SCAN+rVV10", "starting_structure": "a calculated one from the Materials Project"}}, "values": {"exfoliation_energy_meV_per_Å2": 38.8, "exfoliation_energy_meV_per_atom": 165, "layer_band_gap_eV": 0.0, "layer_states_at_fermi_level_per_eV_per_atom": 0.89, "layer_work_function_eV": 2.84, "layer_magnetic_order": "none", "layer_thickness_between_outermost_nuclei_Å": 4.12, "layer_strain_when_freed_percent": -0.4, "layer_spacing_in_the_crystal_Å": 8.21, "shortest_contact_between_layers_Å": 4.83}, "ground_state": {"method": "r²SCAN+rVV10", "program": "dft", "energy_above_hull_meV_per_atom": 0, "magnetic_order": "none"}, "notes_on_the_results": {"notes": ["The shortest contact between the crystal's layers is Ba–Ba, which may be partly a chemical bond, unlike those in the van der Waals crystals of our tests.", "The remaining notes are on the crystal's structure and ground state.", "Learned potentials relaxed some other structures of this formula and put them higher, and DFT didn't calculate them, so one may still be lower."]}, "run_times": {"this_property": ["r²SCAN+rVV10 single point, 5 runs: from 10 s (4 atoms, 169 k-points, cell with vacuum) to 72 s (4 atoms, 169 k-points, spin-polarised, cell with vacuum) on 4 vCPUs, summing to 3.1 min.", "r²SCAN+rVV10 single point (8 atoms, 676 k-points): 61 s on 16 vCPUs (Intel Xeon).", "r²SCAN+rVV10 relaxation in a fixed cell, 3 runs (4 atoms, 169 k-points, cell with vacuum, 3 steps): 22 to 40 s each on 4 vCPUs, summing to 1.7 min.", "r²SCAN+rVV10 single point with band energies (4 atoms, 169 k-points, bands at 90 k-points, cell with vacuum): 15 s on 4 vCPUs (AMD EPYC).", "Together these used 36 vCPU-minutes."]}}